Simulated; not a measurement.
{"property": "binding energies and charge levels of a defect pair", "host": "rutile SnO₂", "formula": "SnO2", "space_group": "P4_2/mnm", "defect": "Ga on a site of Sn next to In on a site of Sn", "symbol": "Ga_Sn–In_Sn", "method": "The defects' values and the gaps are calculated by DFT, and not measured. The main ones are the hybrid HSE06's, with PBE0's and r²SCAN's beside them where those were obtained. The program is the DFT code, a plane-wave PAW code, at 420 eV, with one mean-value k-point in each supercell. In every functional the cell is held at r²SCAN's lattice, and the host's sites and the distances between them are r²SCAN's. At each charge r²SCAN relaxed many starts in the small cell (sites, bonds made or broken, spins and random moves), and the best of those in the main cell. HSE06 then relaxed the best few at the charges that might be stable, with further starts where a carrier might settle on one atom. PBE0, whose gap is wider, relaxed HSE06's lowest states again. Charged cells have Kumagai and Oba's correction (Phys. Rev. B 89, 195205), by our own code, with the static permittivity. Band edges are the perfect crystal's in the same functional, a hybrid's from a coarse mesh plus r²SCAN's change to a fine one, and they aren't shifted to the measured gap. As a check of the size, r²SCAN's lowest structures were relaxed again in the large cell. There is no spin–orbit coupling, dispersion term or vibrational energy. Each run's spin is collinear and fixed. Open shells with no net spin were tried only on dangling bonds in a covalent crystal, or where some moments had turned over by themselves. Holes on separate anions were mostly tried only with parallel spins, so their net spin is undecided.", "known_error": "Against 60 measured levels of pairs, most of them in Si and none a deep one in an oxide, this method's HSE06 missed by 0.09 eV on average and by at most 0.42, so close levels or spins may be in the wrong order, and 14 of the 60 came out metastable or at or beyond a band's edge. Against 18 measured binding energies HSE06 missed by 0.21 eV on average and by at most 0.74, nearly always binding too strongly. Other functionals' values weren't checked against measurements. Levels in wide-gap oxides and nitrides are probably less sure, since they move with the share of exact exchange. The large cell moved about 95% of r²SCAN's levels and bindings by 0.09 eV or less, though it tends to move a layered host's further. Searching 61 defects again, with three times the random moves, found a lower state in HSE06 for 5 of them, by 0.2 to 0.5 eV, and at 7 of 183 stable charges.", "definitions": "The two parts are nearest neighbours of their kinds of site, and an interstitial lies beside its partner or on an atom beside it. A binding energy is the separate parts' energy less the pair's, so it's positive where they attract. At a fixed charge the parts share it in the cheapest way that their counted states allow, which may leave a hole (h⁺) or an electron (e⁻) to the crystal. At a given Fermi level each has its own stable charge, and electrons come and go at that level. A neutral defect is the lowest of its neutral state and its charged ones with their carriers given to the crystal, at the band's edge or self-trapped. Each charge has the lowest sites, shape and spin that were found for it, so a level may join states on unlike sites. Levels are thermodynamic. Stable charges, structures and unlabelled values are HSE06's. A level at or just beyond an edge is of a localised state, and may lie inside the real gap, above all where HSE06's is too narrow. Another functional's values are for the same charges, from its own valence band, and may lie outside its own gap. They're left out where no such state was obtained in it, or its lowest isn't counted. A state isn't counted if a carrier has over 30% of its weight spread on the far half of the atoms, so shallow, hydrogen-like levels are missing, and such a donor or acceptor shows as charged across the gap. Nor is one in which the host breaks down at an extreme charge, by joining its anions with more holes than the parts bring or by further atoms leaving their sites, though most that have a milder charge's shape do count, as do most pairs with v_O at +2. Such states weren't searched in full. A state's energy is its cell's less the perfect cell's, with its electrons exchanged at the valence band's top and no reservoir for its atoms. Its nearest atoms are in Å from its middle. An atom's moment is the spin in its share of the cell, which can be a neighbour's dangling bond's. A small v is a vacancy.", "notes_with_values_in_HSE06_unless_they_name_another_method": ["Some of these results are doubtful; see the notes after them."], "band_gap_eV": {"HSE06": 2.84, "PBE0": 3.55, "r2SCAN": 1.77}, "binding_energies": {"at_fixed_charge": [{"reaction": "Ga_Sn(0) + In_Sn(0) → Ga_Sn–In_Sn(0)", "binding_eV": {"HSE06": 0.8, "PBE0": 0.79}}, {"reaction": "Ga_Sn(0) + In_Sn(-1) → Ga_Sn–In_Sn(-1)", "binding_eV": {"HSE06": 0.33, "PBE0": 0.33, "r2SCAN": 0.06, "r2SCAN_in_the_large_cell": 0.07}}, {"reaction": "Ga_Sn(-1) + In_Sn(-1) → Ga_Sn–In_Sn(-2)", "binding_eV": {"HSE06": -0.35, "PBE0": -0.35, "r2SCAN": -0.34, "r2SCAN_in_the_large_cell": -0.35}}], "by_fermi_level_in_HSE06": [{"fermi_level": "the valence band's top", "reaction": "Ga_Sn(+1) + In_Sn(+1) + 2 e⁻ → Ga_Sn–In_Sn(0)", "doubt": "Undecided, since in HSE06 it would move by +0.9 eV with the rearranged states that aren't counted.", "binding_eV": {"HSE06": 0.18}}, {"fermi_level": "mid-gap", "reaction": "Ga_Sn(-1) + In_Sn(-1) → Ga_Sn–In_Sn(-2)", "binding_eV": {"HSE06": -0.35}}, {"fermi_level": "the conduction band's bottom", "reaction": "Ga_Sn(-1) + In_Sn(-1) → Ga_Sn–In_Sn(-2)", "binding_eV": {"HSE06": -0.35}}], "between_neutral_defects_in_HSE06": {"binding_eV": {"HSE06": 0.8}, "with_their_carriers_in_the_crystal": []}, "further_apart_in_r2SCAN": {"charge": -2, "about": "Some pairings beyond nearest neighbours, on the nearest pair's kinds of site, each relaxed once at its spin, with no search. A negative energy means that it's bound more strongly.", "pairings": [{"sites_apart_Å": 4.76, "energy_above_the_nearest_pair_eV": {"r2SCAN": -0.1}}]}}, "stable_charges_in_HSE06": [0, -1, -2], "charge_transition_levels": [{"transition": "(0/-1)", "above_valence_band_eV": {"HSE06": 1.0, "PBE0": 1.38}, "below_conduction_band_in_HSE06_eV": 1.84}, {"transition": "(-1/-2)", "above_valence_band_eV": {"HSE06": 1.36, "PBE0": 1.75, "r2SCAN": 0.55, "r2SCAN_in_the_large_cell": 0.56}, "below_conduction_band_in_HSE06_eV": 1.48}], "parts_alone": {"Ga_Sn": {"stable_charges_in_HSE06": [1, 0, -1], "charge_transition_levels": [{"transition": "(+1/0)", "above_valence_band_eV": {"HSE06": 0.36, "PBE0": 0.75}, "below_conduction_band_in_HSE06_eV": 2.48}, {"transition": "(0/-1)", "above_valence_band_eV": {"HSE06": 0.68, "PBE0": 1.08, "r2SCAN": 0.15, "r2SCAN_in_the_large_cell": 0.14}, "below_conduction_band_in_HSE06_eV": 2.16}]}, "In_Sn": {"stable_charges_in_HSE06": [1, 0, -1], "charge_transition_levels": [{"transition": "(+1/0)", "above_valence_band_eV": {"HSE06": 0.27, "PBE0": 0.66}, "below_conduction_band_in_HSE06_eV": 2.57}, {"transition": "(0/-1)", "above_valence_band_eV": {"HSE06": 0.53, "PBE0": 0.92}, "below_conduction_band_in_HSE06_eV": 2.31}]}}, "states": [{"method": "HSE06", "charge": 2, "stable_for_fermi_levels_eV": null, "net_spin_μB": 4, "structure": "One Ga lies 0.38 Å from a 6-fold site of Sn, with 6 O at 1.86 to 2.23 Å. One In lies on a 6-fold site of Sn, with 6 O at 2.09 to 2.26 Å. Those two atoms are 3.90 Å apart. Its largest moments, in μB, are 0.95 on O, 0.92 on O, 0.92 on O and 0.89 on O.", "energy_eV": {"HSE06": 2676.08}, "of_which_Kumagai_Oba_correction_eV": 0.355}, {"method": "HSE06", "charge": 1, "stable_for_fermi_levels_eV": null, "net_spin_μB": 3, "structure": "One Ga lies 0.36 Å from a 6-fold site of Sn, with 6 O at 1.87 to 2.22 Å. One In lies on a 6-fold site of Sn, with 6 O at 2.09 to 2.35 Å. Those two atoms are 4.02 Å apart. Its largest moments, in μB, are 0.96 on O, 0.92 on O and 0.92 on O.", "energy_eV": {"HSE06": 2675.989}, "of_which_Kumagai_Oba_correction_eV": 0.038}, {"method": "HSE06", "charge": 0, "stable_for_fermi_levels_eV": [0.0, 1.0], "net_spin_μB": 0, "structure": "One O lies between the sites, with 1 O at 1.46 Å, 1 Ga at 1.97 Å and 1 Sn at 2.30 Å. One Ga lies 0.33 Å from a 6-fold site of Sn, with 6 O at 1.86 to 2.33 Å. One In lies on a 6-fold site of Sn, with 5 O at 2.06 to 2.12 Å. A 3-fold site of O is empty, 1.15 Å from the O, 2.30 Å from the Ga and 2.24 Å from the In.", "energy_eV": {"HSE06": 2675.81}, "of_which_Kumagai_Oba_correction_eV": 0, "nearest_atoms": ["O -0.14 0.58 0.97", "Ga 1.57 1.13 0.16", "In -1.23 -1.36 -1.42", "O 0.09 1.72 1.87", "O 2.72 2.58 0.28", "O 2.16 0.13 -1.30", "O 2.27 0.27 1.84", "O 0.41 2.02 -1.28", "O -2.11 -2.25 -3.06", "O -1.98 -2.10 0.37", "O -2.58 0.24 -1.29", "O 0.38 -2.71 -1.30", "O -0.20 -0.34 -2.97", "Sn -1.15 -1.23 1.99", "O -2.62 0.19 1.92", "O -0.17 -0.39 3.56", "O 0.36 -2.63 1.87"], "next_state_found": {"method": "HSE06", "higher_by_eV": {"HSE06": 0.31}, "net_spin_μB": 0, "structure": "One Ga lies 0.33 Å from a 6-fold site of Sn, with 6 O at 1.87 to 2.18 Å. One In lies on a 6-fold site of Sn, with 6 O at 2.09 to 2.33 Å. Those two atoms are 4.02 Å apart. Of the host's other atoms, these have drawn together: O–O from 2.92 to 1.47 Å. Of the host's other atoms, these have drawn apart: Sn–O from 2.07 to 3.18 Å."}}, {"method": "HSE06", "charge": -1, "stable_for_fermi_levels_eV": [1.0, 1.36], "net_spin_μB": 1, "structure": "One Ga lies on a 6-fold site of Sn, with 6 O at 1.91 to 2.13 Å. One In lies on a 6-fold site of Sn, with 6 O at 2.10 to 2.28 Å. Those two atoms are 3.96 Å apart. Its largest moments, in μB, are 0.92 on O.", "energy_eV": {"HSE06": 2676.813}, "of_which_Kumagai_Oba_correction_eV": 0.259, "nearest_atoms": ["Ga -1.28 -1.27 -0.82", "In 1.28 1.27 0.82", "O -2.64 -2.61 -0.82", "O -0.25 -2.05 0.71", "O -2.05 -0.24 0.71", "O -2.07 -0.25 -2.36", "O -0.26 -2.07 -2.36", "O 2.19 2.19 2.48", "O 2.72 -0.28 0.77", "O -0.28 2.71 0.76", "O 2.16 2.16 -0.90", "O 0.23 0.23 -0.92", "O 0.30 0.29 2.44"], "next_state_found": {"method": "HSE06", "higher_by_eV": {"HSE06": 0.12}, "net_spin_μB": 1, "structure": "One Ga lies on a 6-fold site of Sn, with 6 O at 1.93 to 2.12 Å. One In lies on a 6-fold site of Sn, with 6 O at 2.11 to 2.28 Å. Those two atoms are 3.29 Å apart. Its largest moments, in μB, are 0.92 on O."}}, {"method": "HSE06", "charge": -2, "stable_for_fermi_levels_eV": [1.36, 2.84], "net_spin_μB": 0, "structure": "One Ga lies on a 6-fold site of Sn, with 6 O at 1.95 to 2.05 Å. One In lies on a 6-fold site of Sn, with 6 O at 2.12 to 2.18 Å. Those two atoms are 3.64 Å apart.", "energy_eV": {"HSE06": 2678.17}, "of_which_Kumagai_Oba_correction_eV": 0.842, "nearest_atoms": ["Ga -1.16 -1.15 -0.80", "In 1.16 1.15 0.80", "O 0.22 0.22 -0.86", "O -2.11 -0.28 -2.36", "O -0.27 -2.09 0.77", "O -2.09 -0.26 0.77", "O -0.29 -2.12 -2.36", "O -2.61 -2.59 -0.78", "O 0.26 0.25 2.50", "O 2.71 -0.32 0.82", "O -0.30 2.72 0.82", "O 2.14 2.13 -0.86", "O 2.14 2.13 2.47"], "next_state_found": {"method": "HSE06", "higher_by_eV": {"HSE06": 0.1}, "net_spin_μB": 0, "structure": "One In lies on a 6-fold site of Sn, with 6 O at 2.12 to 2.18 Å. One Ga lies on a 6-fold site of Sn, with 6 O at 1.96 to 2.05 Å. Those two atoms are 3.13 Å apart."}}], "search": {"charges_tried": [-4, -3, -2, -1, 0, 1, 2], "r2SCAN_relaxations_in_the_small_cell": 339, "r2SCAN_relaxations_in_the_main_cell": 35, "HSE06_relaxations": 37}, "host_crystal": {"lattice": "relaxed in r²SCAN", "primitive_cell_Å": ["0.0000 0.0000 3.2003", "4.7600 0.0000 0.0000", "0.0000 4.7600 0.0000"], "atoms_Å": ["Sn 0.0000 0.0000 0.0000", "Sn 2.3800 2.3800 1.6002", "O 1.4560 1.4560 0.0000", "O 3.3040 3.3040 0.0000", "O 0.9240 3.8361 1.6002", "O 3.8361 0.9240 1.6002"], "static_permittivity_in_r2SCAN_xx_yy_zz": [11.9, 11.9, 9.6], "supercells": {"small": {"atoms": 72, "nearest_image_Å": 9.6}, "main": {"atoms": 120, "nearest_image_Å": 12.4, "matrix": [[-2, 2, -1], [2, -1, -2], [-2, -2, 1]], "k_point": [0.188, -0.23, 0.25]}, "large": {"atoms": 288, "nearest_image_Å": 16.5}}}, "notes_on_the_results": {"notes_with_values_in_HSE06_unless_they_name_another_method": ["Ga_Sn–In_Sn(0) has more of the host's atoms off their sites than at -2, so its further carriers may be held by the rearranged host as much as by the defect.", "Ga_Sn–In_Sn(+1) has a state in which atoms of the host have joined or left their sites to take the further holes, which isn't counted. It would lie under the less positive charges for a Fermi level below 0.51 eV.", "Ga_Sn–In_Sn(+2) has a state in which atoms of the host have joined or left their sites to take the further holes, which isn't counted. It would lie under the less positive charges for a Fermi level below 0.45 eV."]}, "run_times": ["search of many r²SCAN relaxations, four at a time, in the small cell, 9 runs (72 atoms): 475 to 1,690 s each on 16 vCPUs (AMD EPYC).", "r²SCAN relaxation, in the main cell, 38 runs: 39 to 256 s each on 8 vCPUs (AMD EPYC, Intel Xeon).", "HSE06 band edges, in the primitive cell (6 atoms): 9 s on 32 vCPUs (AMD EPYC).", "r²SCAN band edges, in the primitive cell, 2 runs (6 atoms): 8 s each on 32 vCPUs (AMD EPYC).", "HSE06 relaxation, in the main cell, 38 runs: 6 to 24 s each on one H100.", "r²SCAN relaxation, in the large cell, 6 runs: 4 to 12 s each on one H100.", "PBE0 relaxation, in the main cell, 6 runs: 5 to 11 s each on one H100.", "PBE0 band edges, in the primitive cell (6 atoms): 8 s on 32 vCPUs (AMD EPYC)."]}